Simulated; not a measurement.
{"formula": "Zr3Au4Zn2", "space_group": "C2/m", "property": "orbital make-up of the electronic states", "method": {"name": "r²SCAN, with Löwdin's projections of the states", "program": "our DFT code", "known_error": "In our tests on 61 crystals, our DFT code and VASP agreed within 0.05 eV on a centre and 1 point on a share nine times in ten, but another choice of orbitals often changes a share by 10 to 60% of itself, and typically moves a centre by 0.1 eV, or by 0.3 for an early metal's d and 0.7 for a metal's p."}, "notes": ["Our DFT code projects the states on free atoms' orbitals, made orthogonal by Löwdin's method, and our own script averages over energy, so counts and shares are approximate.", "A shell's centre is the mean energy of the middle 80% of its filled states, over all its element's atoms, and its marks are the means around their 10% and 90% points. Its count includes its share of the bonds, so a formally empty shell has one too.", "In our tests against measurement (in arXiv:1505.05245 and arXiv:2007.11150), r²SCAN put the d states of Zn and Cd 1.6 to 3.2 eV too high.", "Energies are from the Fermi level, and states are counted down to −12 eV, or −17 for Zr 4d and Zn 3d. A shell may have gaps between its marks, so its centre is a mean and needn't be a level. Weight in a distant band can pull a mark far out, and the centre too.", "Densities of states are of both spins, and are converged to about 5%, except beside narrow peaks and in dips. Those at the Fermi level are averaged over about 0.1 eV, so beside a steep edge they take in its tail.", "The rest of the states lies in shells that aren't named, such as most elements' outer s, or in no orbital, as between the atoms. Most metals' empty p shells aren't projected on, so their neighbours' counts and shares take in part of that weight.", "These states are calculated without spin–orbit coupling, which would split Au 5d."], "caution": "The crystal's structure or ground state is in some doubt; see the notes after the results.", "values": {"filled_shells": {"Zr 4d": {"electrons_per_atom": 3.3, "centre_eV": -2.26, "lower_mark_eV": -6.3, "upper_mark_eV": -0.4}, "Au 5d": {"electrons_per_atom": 9.6, "centre_eV": -5.22, "lower_mark_eV": -6.7, "upper_mark_eV": -3.8}, "Zn 3d": {"electrons_per_atom": 9.9, "centre_eV": -7.61, "lower_mark_eV": -7.8, "upper_mark_eV": -6.7}}, "states_at_the_fermi_level_per_eV_per_atom": 0.33, "mean_states_per_eV_per_atom_in_ranges_from_the_fermi_level": {"−1.5 to 0 eV": 0.59, "−0.3 to 0 eV": 0.37, "0 to 0.3 eV": 0.36, "0 to 1.5 eV": 0.54}, "shares_at_the_fermi_level_percent": {"Zr 4d": 56, "Au 5d": 8, "the rest": 36}, "states_at_the_fermi_level_per_eV_per_atom_of_its_element": {"Zr 4d": 0.56, "Au 5d": 0.058, "Zn 3d": 0.007}}, "structure": {"cell": {"a": 9.898, "b": 4.615, "c": 8.489, "beta": 124.25}, "sites": [["Zr", "2a", 0, 0, 0], ["Zr", "4i", 0.3354, 0, 0.3315], ["Au", "4i", 0.0639, 0, 0.3899], ["Au", "4i", 0.2874, 0, 0.9425], ["Zn", "4i", 0.3875, 0, 0.7176]], "relaxed_in": "r²SCAN", "starting_structure": "a calculated one from the Alexandria database"}, "ground_state": {"method": "r²SCAN", "program": "our DFT code", "energy_above_hull_meV_per_atom": 0, "magnetic_order": "ferrimagnetic", "kind_of_order_is_decided_in_this_method": false}, "notes_on_the_results": {"notes": ["Within 1.5 eV of the Fermi level the density of states, per eV and atom and averaged over about 0.1 eV, is highest (0.89) at the upper end of that range. Within 1.5 eV of the Fermi level it is lowest (0.33) at the Fermi level.", "The remaining notes are on the crystal's structure and ground state.", "The magnetic order is undecided, since the lowest states are too close to rank with confidence. DFT often gives a metal weak moments that the real one lacks, so this one's may not be real."]}, "run_times": {"this_property": ["Our DFT code, r²SCAN single point with density of states (9 atoms, 9×9×9 k-mesh, 16×16×16 k-mesh for the density of states, spin-polarised): 2.8 min on 16 vCPUs (AMD EPYC)."]}}